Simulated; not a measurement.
{"formula": "Sc4CuAg3", "space_group": "P4/mmm", "property": "relaxed structure and formation energy", "method": {"name": "r²SCAN", "program": "dft", "known_error": "On alloys and other crystals with few anions or none in our tests, it missed measured formation enthalpies by 0.05 eV per atom and volumes by 1.5% on average. Its competing phases and elements may have used any of our builds. Put on one zero, their energies agreed within 0.13 meV per atom in nine of ten, but about one magnetic run in fifty ended in another state."}, "notes": ["A learned potential took the relaxation's first steps, and DFT finished it. No distortion of lower symmetry was looked for, except any that an order of spins or orbitals brings, so the crystal may be unstable against one.", "The hull is built from a list of measured and predicted phases of these elements, in the same method. Most of those were relaxed by a learned potential and then loosely by DFT, which in a few left the potential's cell as it was.", "In our tests the cohesive energies of 22 transition metals missed by 0.4 eV per atom on average, and a compound carries its elements' errors in proportion.", "The states at the Fermi level are averaged over about 0.1 eV.", "A label such as Sc1 counts that element's sites, in the structure's order.", "The formation energy is relative to hcp Sc (ferromagnetic in r²SCAN, unlike the real metal; the moments lower that metal by about 40 meV per Sc atom), fcc Cu and fcc Ag.", "Our list of phases has no other structure of this formula, so none was compared."], "values": {"formation_energy_eV_per_atom": -0.263, "energy_above_hull_meV_per_atom": 4, "cohesive_energy_eV_per_atom": 3.84, "band_gap_eV": 0.0, "states_at_fermi_level_per_eV_per_atom": 0.67, "unenhanced_sommerfeld_coefficient_mJ_per_K2_per_mol_of_atoms": 1.59, "density_g_per_cm3": 6.14, "volume_Å3_per_atom": 19.18, "magnetic_order": "none", "dimensions_of_bonding": 3, "is_polar": false, "nearest_neighbours_Å": {"Sc–Cu": 2.84, "Sc–Ag": 2.95}, "neighbours": {"Sc1": "4 Cu at 2.84 Å, 4 Ag at 2.96 Å and 6 Sc (1 at 3.12, 4 at 3.35 and 1 at 3.51 Å)", "Sc2": "8 Ag at 2.95 Å and 6 Sc (4 at 3.35, 1 at 3.49 and 1 at 3.51 Å)", "Cu": "8 Sc at 2.84 Å and 2 Ag at 3.32 Å", "Ag1": "8 Sc at 2.95 Å and 4 Ag at 3.35 Å", "Ag2": "8 Sc (4 at 2.95 and 4 at 2.96 Å), 1 Cu at 3.32 Å and 4 Ag at 3.35 Å"}, "shortest_distances_of_other_pairs_Å": {"Cu–Cu": 3.35}, "lowest_mixture_of_other_formulas": [{"formula": "ScAg", "space_group": "Pm-3m", "share_of_atoms": 0.75, "formation_energy_eV_per_atom": -0.266, "structure_is_from": "the Materials Project"}, {"formula": "ScCu", "space_group": "Pm-3m", "share_of_atoms": 0.25, "formation_energy_eV_per_atom": -0.27, "structure_is_from": "the Materials Project"}], "energy_above_that_mixture_meV_per_atom": 4}, "structure": {"cell": {"a": 3.355, "c": 13.633}, "sites": [["Sc", "2g", 0, 0, 0.1143], ["Sc", "2g", 0, 0, 0.3719], ["Cu", "1c", 0.5, 0.5, 0], ["Ag", "1d", 0.5, 0.5, 0.5], ["Ag", "2h", 0.5, 0.5, 0.2437]], "relaxed_in": "r²SCAN", "before_relaxation": {"source": "a calculated one from the Alexandria database", "space_group": "P4/mmm", "cell": {"a": 3.392, "c": 13.622}, "sites": [["Sc", "2g", 0, 0, 0.1145], ["Sc", "2g", 0, 0, 0.3712], ["Cu", "1c", 0.5, 0.5, 0], ["Ag", "1d", 0.5, 0.5, 0.5], ["Ag", "2h", 0.5, 0.5, 0.2438]]}}, "notes_on_the_results": {"notes": ["The relaxed crystal is itself among the listed phases, one from Alexandria.", "No lower state came from starting with parallel or opposed spins."]}, "run_times": {"relaxation_and_ground_state": ["The learned potential PET-MAD, first guess at the structure, which DFT may not use (8 atoms): 10 s on 4 vCPUs (Intel Xeon).", "r²SCAN single point, 11 runs: from 10 s (8 atoms, 64 k-points, spin-polarised) to 28 s (16 atoms, 128 k-points, spin-polarised, light settings) on 4 vCPUs (AMD EPYC), summing to 3.2 min.", "r²SCAN relaxation (8 atoms, 256 k-points, 4 steps): 20 s on 4 vCPUs (AMD EPYC).", "r²SCAN single point with band energies (8 atoms, 288 k-points, bands at 162 k-points): 10 s on 16 vCPUs (AMD EPYC).", "Together these used 18 vCPU-minutes."]}}